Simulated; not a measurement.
{"formula": "MgSn", "space_group": "Amm2", "property": "Mössbauer parameters", "of": {"nucleus": "119Sn"}, "method": {"name": "r²SCAN", "program": "dft", "known_error": "In our tests its isomer shifts missed 27 measured ones by 0.12 mm/s on average, and its splittings were typically a quarter off, and too large for tin(II)."}, "notes": ["The parameters are for atoms at rest. Velocities are for the γ ray of 23.87 keV. The splitting has the sign of eQVzz, for the excited level's tabulated quadrupole moment Q of −132 mb (Stone, IAEA, INDC(NDS)-0833, 2021). A site's number counts its element's sites in the structure's order.", "The isomer shift is against CaSnO₃ or SnO₂, from the density at the nucleus by a straight line that is fitted to the measured shifts of 27 sites. How well it ranks similar crystals hasn't been tested.", "Spin–orbit coupling is left out, which can move the gradients at and beside Sn. In our tests it moved some heavy elements' by next to nothing, and Bi's in Bi₂Se₃ by over half.", "The remaining notes are on the crystal's structure and ground state.", "r²SCAN puts grey tin, the reference for Sn, about 0.1 eV per atom too far below white tin, the metal (against the real difference in Mehl et al., arXiv:2010.07168). So a metal's formation energy can be about 0.1 eV too high for each Sn atom, as our fit to measured intermetallics also finds, with a wide scatter. That changes its energy above the hull only where elemental Sn is a competing phase."], "caution": "The crystal's structure or ground state is in some doubt; see the notes after the results.", "structure": {"cell": {"a": 4.948, "b": 3.341, "c": 17.394}, "sites": [["Mg", "2a", 0, 0, 0], ["Mg", "2a", 0, 0, 0.3388], ["Mg", "2b", 0.5, 0, 0.122], ["Sn", "2a", 0, 0, 0.6547], ["Sn", "2b", 0.5, 0, 0.4656], ["Sn", "2b", 0.5, 0, 0.7815]], "relaxed_in": "r²SCAN", "starting_structure": "a calculated one from the Alexandria database"}, "values": {"sites": {"Sn1": {"isomer_shift_mm_per_s": 2.51, "quadrupole_splitting_mm_per_s": 0.59, "Vzz_1e21_V_per_m2": -7.04, "asymmetry": 0.17, "Vzz_axis": "along a"}, "Sn2": {"isomer_shift_mm_per_s": 2.49, "quadrupole_splitting_mm_per_s": 1.07, "Vzz_1e21_V_per_m2": -12.8, "asymmetry": 0.2, "Vzz_axis": "along a"}, "Sn3": {"isomer_shift_mm_per_s": 2.63, "quadrupole_splitting_mm_per_s": 0.58, "Vzz_1e21_V_per_m2": -6.6, "asymmetry": 0.64, "Vzz_axis": "along a"}}, "mean_isomer_shift_mm_per_s": 2.55}, "ground_state": {"method": "r²SCAN", "program": "dft", "energy_above_hull_meV_per_atom": 174, "magnetic_order": "none"}, "notes_on_the_results": {"notes": ["At Sn1, a coarser mesh of k-points changes the quadrupole splitting by 0.04 mm/s.", "By Löwdin's projections, Sn1's valence shell holds 1.76 s and 3.27 p electrons, of which the p orbital along the axis of Vzz holds 1.17 electrons, and the two across it 1.05 each on average; Sn2's valence shell holds 1.80 s and 3.38 p electrons, of which the p orbital along the axis of Vzz holds 1.35 electrons, and the two across it 1.02 each on average; Sn3's valence shell holds 1.78 s and 3.06 p electrons, of which the p orbital along the axis of Vzz holds 1.14 electrons, and the two across it 0.96 each on average. These counts move charge from anions to cations, so they compare only between sites with like neighbours, and to about 0.03 electron. In our tests such counts followed large changes of a gradient, but not always those of about 10%. In a few test crystals an s electron was worth about +3.6 mm/s of shift, and a p electron −0.4.", "The remaining notes are on the crystal's structure and ground state.", "Another structure of this formula, one from the Materials Project in space group R-3m, lies 70 meV per atom below the crystal."]}, "run_times": {"this_property": ["r²SCAN single point with electric field gradients (6 atoms, 2,688 k-points): 26 s on 16 vCPUs (Intel Xeon).", "r²SCAN single point with electric field gradients (6 atoms, 1,280 k-points): 18 s on 4 vCPUs (AMD EPYC).", "r²SCAN single point (6 atoms, 560 k-points): 34 s on 4 vCPUs (Intel Xeon).", "Together these used 10 vCPU-minutes."]}}